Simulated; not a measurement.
{"formula": "Tl2TeBr6", "space_group": "P4/mnc", "property": "relaxed structure and ground state", "method": {"name": "LDA", "program": "dft", "in_general": "The crystal is relaxed with density functional theory in a plane-wave PAW code, using LDA, the local density approximation, with spin. DFT starts from a learned potential's guess (PET-MAD or PET-OMat) where that lies near the starting structure, and from the starting structure too where the guess goes far. A few collinear magnetic orders are tried wherever a moment survives, and the relaxation keeps the starting symmetry unless such an order lowers it. All this is at 0 K, for perfectly ordered crystals, without zero-point energy, spin–orbit coupling, a Hubbard U or long-range dispersion forces.", "caveats": ["Spin–orbit coupling, which is left out, may narrow this gap. In our tests on 202 insulators with thallium, pooled over methods from PBE and r²SCAN to hybrids and G₀W₀, it took 0.15 eV off the gap in the median, and up to 1.0.", "Its PAW files were made for PBE, and in tests two programs' LDA formation energies typically differed by 0.01 eV per atom, and by 0.02 in oxides."]}, "structure": {"cell": {"a": 7.046, "c": 10.81}, "sites": [["Tl", "4d", 0, 0.5, 0.25], ["Te", "2a", 0, 0, 0], ["Br", "4e", 0, 0, 0.2496], ["Br", "8h", 0.205, 0.3209, 0]], "relaxed_in": "LDA", "starting_structure": "a measured one from the Crystallography Open Database", "before_relaxation": {"space_group": "P4/mnc", "cell": {"a": 7.468, "c": 10.682}, "sites": [["Tl", "4d", 0, 0.5, 0.25], ["Te", "2a", 0, 0, 0], ["Br", "4e", 0, 0, 0.255], ["Br", "8h", 0.2292, 0.2883, 0]]}}, "values": {"volume_Å3_per_atom": 29.81, "density_g_per_cm3": 6.29, "formation_energy_eV_per_atom": -0.549, "band_gap_eV": 1.84, "least_direct_gap_eV": 2.06, "magnetic_order": "none"}, "measured": ["Measured at an unlisted temperature: a = 7.468 Å and c = 10.682 Å (Journal of Alloys and Compounds 367, 115, 2004; COD 1533512). The relaxed volume is 9.9% smaller. In the measured cell, the relaxed fractional coordinates put the farthest atom 0.30 Å from its measured place."], "notes_on_the_results": {"notes": ["Relaxed Tl₂TeBr₆: space group P4/mnc, 18 atoms in the primitive cell, 29.81 Å³ per atom, 6.29 g/cm³", "Neighbours: Tl has 8 Br (4 at 3.31 and 4 at 3.52 Å) [distorted TlBr₈ cube; 4 more Br at 4.09 Å]. Te has 6 Br (4 at 2.68 and 2 at 2.70 Å) [TeBr₆ octahedron]. Br1 has 1 Te at 2.70 Å and 4 Tl at 3.52 Å. Br2 has 1 Te at 2.68 Å and 2 Tl at 3.31 Å.", "DFT ends in this structure both from the starting structure and from a learned potential's guess.", "Formation energy: −0.549 eV per atom, from hcp Tl (space group P6_3/mmc), trigonal Te (space group P3_121) and solid Br₂ (space group Cmce).", "Magnetism: no moments survive from a start with parallel spins.", "Band gap (LDA): 1.84 eV, indirect, from a point near k = (0.43, 0.43, 0) to R. The least direct gap is 2.06 eV, at a point near k = (0.37, 0, 0.36). Spin–orbit coupling, which is left out, may narrow this gap. In our tests on 202 insulators with thallium, pooled over methods from PBE and r²SCAN to hybrids and G₀W₀, it took 0.15 eV off the gap in the median, and up to 1.0. Here k is in the reciprocal axes of the conventional cell."]}, "run_times": {"this_calculation": ["LDA single point, 2 runs (18 atoms, spin-polarised): 18 s (16 k-points) and 19 s (3×3×3 k-mesh) on 4 vCPUs (Intel Xeon).", "LDA relaxation, 3 runs (18 atoms): from 17 s (18 k-points, 4 steps) to 26 s (16 k-points, 6 steps) on 4 vCPUs (Intel Xeon), summing to 64 s.", "LDA relaxation (18 atoms, 72 k-points, 2 steps): 6 s on 16 vCPUs (Intel Xeon).", "LDA single point with band energies, 3 runs (18 atoms, 36 k-points): from 19 s (bands at 6 k-points) to 39 s (bands at 23 k-points) on 4 vCPUs (Intel Xeon), summing to 96 s.", "LDA single point with band energies (18 atoms, 36 k-points, bands at 42 k-points): 9 s on 16 vCPUs (Intel Xeon).", "Together these used 17 vCPU-minutes."]}}